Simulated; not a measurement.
{"film": "amorphous In–Ga–Zn oxide (In:Ga:Zn = 5:1:6)", "defect": "one added H", "series": "Added H atoms in amorphous In–Ga–Zn oxide (In:Ga:Zn = 5:1:6), from site to site", "method": "Plane-wave PAW DFT in our DFT code, at the one k-point (¼, ¼, ¼) and at the film's own fixed lattice. r²SCAN found the structures, with the middle of a smooth cutoff at 330 eV in the searches and then at 540 eV. HSE06, DD-PBE0 and HISS are single points at those structures, at 510 eV. DD-PBE0 has 1/ε∞ = 0.256 of exact exchange, by the film's calculated ε∞, and HISS is a double range-separated hybrid. An even number of electrons was relaxed without spin, and then tested for a lower magnetic state in r²SCAN, but in the hybrids only at saddles with a narrow gap. \"HSE06, relaxed\" is no single point, but has each structure converged again in HSE06. At each charge DFT relaxed starting structures about the site, and for a full shell that stayed there a learned potential proposed more. The lowest form at the site was taken, which needn't be the lowest in the cell. Where hops were searched, it then settled, step by step, into any lower minimum that it reaches with its electrons kept, either over less than 0.2 eV or, if that minimum is no hop away, by a way no higher than its lowest hop. Values are for the settled form unless they say otherwise. H was searched throughout one sphere, of radius 3.5 Å about an O, so its forms lie at different places. At +1 it's a hydroxyl. At −1 it was searched as H⁻ on metal, and separately as a hydroxyl beside two electrons that metals trap within 4.2 Å of the H, and a level takes the lower of those in each method unless it says otherwise. That second search mostly began by drawing two metals together as the O between them made way. It had no learned potential, hops or settling, so how fast its form arises is unknown, and charge 0 wasn't started from it. A hop moves an O or H by over 1.5 Å to another site, or changes what an H is bonded to. It keeps any trapped electrons at every minimum and saddle on its way, and in r²SCAN has a barrier back of at least 0.15 eV. Its barrier is r²SCAN's highest saddle over the start, with no zero-point energy or correction for images. Where it has several, those within 0.1 eV of that one were tested too, and some lower ones, as where its prefactor is large. Its rate adds the waiting time over any of them that lengthens the wait by a quarter or more in some method. An untested one may still be the slowest. A rate is along that one way, and counts no time in any minimum but the start. A hop's end may fall further. A single hop may be undone, so these aren't the activation energies of diffusion. Climbing-image nudged elastic bands (NEBs) ran towards the likeliest neighbouring minima. A saddle was sought at each hump, and any that converged was relaxed down both sides, until saddles, or NEBs with no hump, joined the two ends, or a few rounds had run. The lowest hops found are given, with each sort of end in turn. Rates are from harmonic transition-state theory with quantum modes and no thermal expansion, times Skodje and Truhlar's tunnelling factor for a parabolic barrier. A prefactor is one saddle's rate divided by exp(−barrier/kT), so it includes the zero-point energy, which the barrier leaves out. Every method's rate has r²SCAN's prefactor, in which any other mode within 15 cm⁻¹ of zero counts as 15. The modes are the whole cell's, at the lower cutoff. Structures and charges are r²SCAN's. In, Ga and Zn count as bonded to O within 2.65, 2.35 and 2.5 Å, and to H within 2.45, 2.2 and 2.25. A bond to O is broken or made if it passes that by 0.15 Å on both sides. Coordinates are in Å from the O, the vacant site, the H or the middle of two H.", "film's_making": "The film is modelled by 7 cubic, periodic and stoichiometric cells of 162 atoms, with no surface and no hydrogen of their own. A learned potential cooled each from a melt, at 10 K/ps from 1,900 to 700 K, at no pressure. 1 more of this film's cells was dropped for beginning to crystallise. r²SCAN relaxed the cells to zero pressure, though a cube keeps a shear stress of about 1 GPa, and aged them: it put a vacancy (neutral, and +2) or a proton at each O, or a hydride beside each metal atom, relaxed, undid that and relaxed again, and kept any form that was over 0.04 eV lower with no O–O or metal–metal bond. A wider search can still find lower ones. A sputtered or ALD film isn't made so, and its structure may differ.", "known_errors": "At 34 sites r²SCAN's search was repeated with twice the effort and another seed. Of their 50 lowest barriers, 37 stayed within 0.05 eV. The rest moved by a median of 24%, and three several-fold, mostly as the defect began in another form. At the full cutoff and with opposite finite differences, 12 hops' r²SCAN prefactors moved by 0.08 of a decade (root mean square; 20%), but the harmonic approximation itself wasn't tested. Converged again in cells eight times as large, in r²SCAN at the lower cutoff, 61 barriers moved by 0.10 eV (root mean square; 12% of their mean), and most where the defect rearranges the film widely. Nine more had saddles whose filled level lay over r²SCAN's conduction edge or within 0.3 eV of it, and at least four of those ionised. Even with their electrons kept at the defect, the nine fell by 25% on average (17% in HSE06 at those structures), and two by over 75%. At the same structures, 31 r²SCAN barriers differed in VASP by 0.05 eV (root mean square; 6%). Against the RPA at the same structures, 36 barriers of defects with H were on average 12% lower in r²SCAN, and 7 to 8% in HSE06 and DD-PBE0, while HISS's scattered by 12%. For 24 of bare vacancies, the root mean square difference was 5% in HSE06 and DD-PBE0, 10% in r²SCAN and 14% in HISS. ", "lab_check": "We found no measurement of single hops in a film, or of H⁻'s, so only H⁺'s long-range diffusion was tested. For H⁺ in crystalline In₂O₃, HSE06's diffusivity at 450 °C was 6 times the measured one, within our bar of 30 times, but its activation energy was 44% (0.21 eV) too high, which misses our bar of 25%. In amorphous InGaZnO₄, HSE06's diffusivity (a geometric mean of eight cells) was off from four measured ones by a factor of 12 (from the logarithms' root mean square), within the bar of 30, being about 12 times too low at 100 °C and 19 times too high at 400. Its activation energy was 54% (0.44 eV) over the slope through those four, which misses the bar of 25%, and the other methods' were 46 to 68% over. The search was widened after the first comparison, in which HSE06 had a factor of 14 and 61%. The four are from one study, by way of a later paper's figure, of films rich in H whose ratio we took to be 1:1:1, and don't lie on one line: deuterium's slope up to 200 °C is 0.89 eV, and H's from 300 °C is 1.29. In crystalline ZnO, where we set no bar as measured slopes disagree, HSE06's diffusivity at 300 °C was about 85 times two measured ones, which traps may lower. Models of films' anneals and transistors' drift that were built on like calculations have missed their tests against measurements.", "cell": {"atoms": "In30 Ga6 Zn36 O90", "side_Å": 12.75, "film's_density_g/cm³": 6.14}, "site": "cell 4, site 115, an O that was chosen at random, apart from its cell's others", "charges": [{"charge": "+1", "start": {"hydrogen_is": "a hydroxyl", "hydrogen": [{"nearest_O_Å": 0.973, "next_O_Å": 2.14, "between_those_O_Å": 2.74, "nearest_O's_metals": "In at 2.15 Å (5 O), In at 2.20 Å (6 O), Zn at 2.27 Å (5 O)", "Bader_charge_e": 0.59}]}, "search": "18 relaxations at neighbouring places, 33 NEBs and 44 saddles", "hops": [{"hop": "the proton moves to another O", "saddles_on_the_way": 1, "H_moves_Å": [1.52], "film's_change": {"furthest_move": "In by 0.48 Å", "bonds_broken": "1 In–O and 1 Zn–O"}, "saddle": {"its_unstable_mode_moves_most": "H", "hydrogen": [{"nearest_O_Å": 1.199, "next_O_Å": 1.25, "between_those_O_Å": 2.41, "nearest_O's_metals": "Zn at 1.92 Å (4 O), Zn at 2.02 Å (4 O), In at 2.40 Å (6 O), In at 2.48 Å (5 O)", "Bader_charge_e": 0.6}], "atoms_within_3.5_Å_of_the_moving_H_xyz": "H 0.00 0.00 0.00; O 0.94 -0.72 0.17; O -0.68 0.97 -0.37; In 1.31 1.59 -0.64; Zn 0.58 -1.76 -1.40; Zn -1.83 0.90 1.33; O -2.07 -1.12 1.21; O -1.23 -1.27 -2.06; In -0.17 -2.15 1.76; O 1.68 1.78 1.37; In -1.81 0.80 -2.22; Zn 2.57 -0.76 1.36; O -0.31 -3.19 -0.07; O 2.55 0.56 -1.90; O 1.19 -0.88 2.92; O -0.73 1.80 2.70; Zn 0.92 0.97 3.23", "imaginary_wavenumber_cm⁻¹": 893}, "end": {"hydrogen_is": "a hydroxyl", "hydrogen": [{"nearest_O_Å": 0.97, "next_O_Å": 2.21, "between_those_O_Å": 2.78, "nearest_O's_metals": "Zn at 1.95 Å (4 O), Zn at 2.01 Å (4 O), In at 2.30 Å (5 O)", "Bader_charge_e": 0.56}]}, "end_over_the_start_eV": {"r²SCAN": 0.22, "HSE06": 0.19, "DD-PBE0": 0.18, "HISS": 0.12, "HSE06, relaxed": 0.19}, "barrier_eV": {"r²SCAN": 0.4, "HSE06": 0.4, "DD-PBE0": 0.41, "HISS": 0.45, "HSE06, relaxed": 0.4}, "barrier's_range_across_methods": {"eV": 0.05, "percent_of_their_mean": 12}, "zero-point_change_eV": -0.12, "rates": {"100 °C": {"prefactor_THz": 330.0, "log10_of_the_rate_per_second": {"r²SCAN": 9.1, "HSE06": 9.1, "DD-PBE0": 9.0, "HISS": 8.4, "HSE06, relaxed": 9.1}, "range_in_decades": 0.7, "H's_rate_over_D's": 4.1}, "250 °C": {"prefactor_THz": 100.0, "log10_of_the_rate_per_second": {"r²SCAN": 10.1, "HSE06": 10.1, "DD-PBE0": 10.1, "HISS": 9.7, "HSE06, relaxed": 10.1}, "range_in_decades": 0.5, "H's_rate_over_D's": 2.9}, "400 °C": {"prefactor_THz": 56.0, "log10_of_the_rate_per_second": {"r²SCAN": 10.7, "HSE06": 10.7, "DD-PBE0": 10.7, "HISS": 10.4, "HSE06, relaxed": 10.7}, "range_in_decades": 0.4, "H's_rate_over_D's": 2.3}}}, {"hop": "the proton moves to another O", "saddles_on_the_way": 4, "H_moves_Å": [3.72], "film's_change": {"furthest_move": "Zn by 0.41 Å", "bonds_broken": "1 Zn–O"}, "saddle": {"its_unstable_mode_moves_most": "H", "hydrogen": [{"nearest_O_Å": 1.161, "next_O_Å": 1.26, "between_those_O_Å": 2.4, "nearest_O's_metals": "Zn at 2.08 Å (5 O), Zn at 2.14 Å (5 O), Zn at 2.16 Å (5 O), In at 2.20 Å (5 O)", "Bader_charge_e": 0.61}], "atoms_within_3.5_Å_of_the_moving_H_xyz": "H 0.00 0.00 0.00; O -0.67 0.60 0.73; O 0.82 -0.33 -0.90; Zn 0.65 1.85 -0.39; Zn -0.54 -0.31 -2.36; Zn 0.10 -0.30 2.44; In 0.77 -2.42 0.02; O -1.25 -2.27 0.07; In -2.80 0.32 0.22; O 1.30 -1.80 1.94; Zn 2.89 -0.10 -0.86; O -2.44 -0.56 -1.78; O 2.63 1.78 -0.35; Zn -1.02 2.15 2.20; O 0.68 2.99 1.41", "imaginary_wavenumber_cm⁻¹": 626}, "end": {"hydrogen_is": "a hydroxyl", "hydrogen": [{"nearest_O_Å": 0.997, "next_O_Å": 1.63, "between_those_O_Å": 2.61, "nearest_O's_metals": "Zn at 2.04 Å (4 O), Zn at 2.10 Å (4 O), In at 2.27 Å (5 O)", "Bader_charge_e": 0.6}]}, "end_over_the_start_eV": {"r²SCAN": 0.29, "HSE06": 0.23, "DD-PBE0": 0.23, "HISS": 0.15, "HSE06, relaxed": 0.23}, "barrier_eV": {"r²SCAN": 0.51, "HSE06": 0.48, "DD-PBE0": 0.48, "HISS": 0.46, "HSE06, relaxed": 0.48}, "barrier's_range_across_methods": {"eV": 0.06, "percent_of_their_mean": 12}, "zero-point_change_eV": -0.11, "other_saddles_that_slow_it": [{"over_r²SCAN's_highest_eV": {"r²SCAN": -0.03, "HSE06": 0.04, "DD-PBE0": 0.04, "HISS": 0.06}, "imaginary_wavenumber_cm⁻¹": 445, "zero-point_change_eV": -0.04, "prefactor_THz": {"100 °C": 28.0, "250 °C": 23.0, "400 °C": 21.0}}, {"over_r²SCAN's_highest_eV": {"r²SCAN": -0.08, "HSE06": -0.07, "DD-PBE0": -0.07, "HISS": -0.09}, "imaginary_wavenumber_cm⁻¹": 142, "zero-point_change_eV": -0.03, "prefactor_THz": {"100 °C": 14.0, "250 °C": 13.0, "400 °C": 12.0}}, {"over_r²SCAN's_highest_eV": {"r²SCAN": -0.08, "HSE06": 0.01, "DD-PBE0": 0.01, "HISS": 0.13}, "imaginary_wavenumber_cm⁻¹": 933, "zero-point_change_eV": -0.15, "prefactor_THz": {"100 °C": 540.0, "250 °C": 180.0, "400 °C": 100.0}}], "rates": {"100 °C": {"prefactor_THz": 210.0, "log10_of_the_rate_per_second": {"r²SCAN": 6.6, "HSE06": 6.4, "DD-PBE0": 6.4, "HISS": 6.3, "HSE06, relaxed": 6.4}, "range_in_decades": 0.4, "H's_rate_over_D's": 1.9}, "250 °C": {"prefactor_THz": 83.0, "log10_of_the_rate_per_second": {"r²SCAN": 8.3, "HSE06": 8.2, "DD-PBE0": 8.2, "HISS": 8.1, "HSE06, relaxed": 8.2}, "range_in_decades": 0.2, "H's_rate_over_D's": 1.7}, "400 °C": {"prefactor_THz": 50.0, "log10_of_the_rate_per_second": {"r²SCAN": 9.3, "HSE06": 9.2, "DD-PBE0": 9.2, "HISS": 9.2, "HSE06, relaxed": 9.2}, "range_in_decades": 0.1, "H's_rate_over_D's": 1.6}}, "notes": ["Its rates, and H's over D's (in r²SCAN), count the other saddles given too, while the barrier and the prefactor beside them are those of r²SCAN's highest alone. A height over it is from single points at both saddles, as the search left them, with spin tested only at a narrow gap. Relaxed HSE06 takes HSE06's."]}, {"hop": "the proton moves to another O", "saddles_on_the_way": 1, "H_moves_Å": [1.36], "film's_change": {"furthest_move": "Zn by 0.71 Å", "move_over_0.5_Å": "1 Zn", "bonds_broken": "2 Zn–O"}, "saddle": {"its_unstable_mode_moves_most": "H", "hydrogen": [{"nearest_O_Å": 1.17, "next_O_Å": 1.32, "between_those_O_Å": 2.47, "nearest_O's_metals": "Ga at 1.99 Å (4 O), In at 2.31 Å (6 O), Zn at 2.41 Å (5 O), In at 2.44 Å (6 O)", "Bader_charge_e": 0.61}], "atoms_within_3.5_Å_of_the_moving_H_xyz": "H 0.00 0.00 0.00; O -0.45 -0.84 0.67; O 0.46 1.13 -0.50; Zn -0.45 1.48 1.33; O 0.33 -1.01 -2.37; O 2.68 -0.58 -0.09; In 1.50 -1.82 1.40; In -0.36 1.05 -2.51; In -0.68 -2.47 -1.13; Ga -2.20 -1.10 1.59; In 2.56 1.46 -0.76; Zn 2.13 -1.51 -1.67; O -2.38 1.00 -1.92; O 1.25 -2.96 -0.36; O -1.76 2.74 0.65; O -2.04 0.52 2.61; O 0.84 2.12 2.56", "imaginary_wavenumber_cm⁻¹": 882}, "end": {"hydrogen_is": "a hydroxyl", "hydrogen": [{"nearest_O_Å": 0.984, "next_O_Å": 1.93, "between_those_O_Å": 2.88, "nearest_O's_metals": "Ga at 1.98 Å (4 O), In at 2.36 Å (6 O), In at 2.43 Å (6 O)", "Bader_charge_e": 0.59}]}, "end_over_the_start_eV": {"r²SCAN": 0.56, "HSE06": 0.53, "DD-PBE0": 0.52, "HISS": 0.43, "HSE06, relaxed": 0.52}, "barrier_eV": {"r²SCAN": 0.71, "HSE06": 0.75, "DD-PBE0": 0.76, "HISS": 0.83, "HSE06, relaxed": 0.75}, "barrier's_range_across_methods": {"eV": 0.11, "percent_of_their_mean": 15}, "zero-point_change_eV": -0.14, "rates": {"100 °C": {"prefactor_THz": 610.0, "log10_of_the_rate_per_second": {"r²SCAN": 5.1, "HSE06": 4.6, "DD-PBE0": 4.5, "HISS": 3.6, "HSE06, relaxed": 4.6}, "range_in_decades": 1.5, "H's_rate_over_D's": 3.1}, "250 °C": {"prefactor_THz": 210.0, "log10_of_the_rate_per_second": {"r²SCAN": 7.4, "HSE06": 7.1, "DD-PBE0": 7.0, "HISS": 6.3, "HSE06, relaxed": 7.1}, "range_in_decades": 1.1, "H's_rate_over_D's": 2.5}, "400 °C": {"prefactor_THz": 120.0, "log10_of_the_rate_per_second": {"r²SCAN": 8.7, "HSE06": 8.4, "DD-PBE0": 8.4, "HISS": 7.9, "HSE06, relaxed": 8.4}, "range_in_decades": 0.9, "H's_rate_over_D's": 2.1}}}]}, {"charge": "−1", "start": {"hydrogen_is": "H on metal", "hydrogen": [{"nearest_O_Å": 2.707, "its_metals": "Zn at 1.62 Å (3 O), In at 2.04 Å (5 O)", "Bader_charge_e": -0.46}]}, "search": "22 relaxations at neighbouring places, 11 NEBs and 19 saddles", "ionising": "It can give electrons to the conduction band, as it becomes a hydroxyl. In r²SCAN the lowest such way found has its top 1.07 eV over the start. That is only an upper bound, and has no rate, since the band lies well over its true edge at this k-point.", "hops": [{"hop": "H moves among the metals", "saddles_on_the_way": 1, "H_moves_Å": [4.01], "film's_change": {"furthest_move": "O by 2.37 Å", "move_over_0.5_Å": "3 O and 1 In", "bonds_broken": "3 In–O", "bonds_made": "1 In–O and 2 Zn–O"}, "saddle": {"its_unstable_mode_moves_most": "O", "hydrogen": [{"nearest_O_Å": 2.5, "its_metals": "Zn at 1.64 Å (3 O), Zn at 1.99 Å (4 O)", "Bader_charge_e": -0.43}], "moving_O's_metals": "In at 2.04 Å (5 O), In at 2.14 Å (5 O), In at 2.14 Å (6 O)", "atoms_within_3.5_Å_of_the_moving_O_xyz": "O 0.00 0.00 0.00; In -0.12 1.99 -0.45; In -0.42 -1.24 1.69; In 1.69 -1.05 -0.79; H -2.49 0.43 -0.27; O 0.99 -2.33 0.73; Zn -2.25 -0.66 -1.46; O 1.61 1.32 -1.82; O -0.69 0.38 3.00; Ga 0.32 0.62 -3.06; O 0.94 -1.19 -2.78; O -1.49 2.92 0.86; O -0.80 2.34 -2.41; O 1.40 3.19 0.26", "imaginary_wavenumber_cm⁻¹": 49}, "end": {"hydrogen_is": "H on metal", "hydrogen": [{"nearest_O_Å": 2.517, "its_metals": "In at 1.79 Å (4 O)", "Bader_charge_e": -0.37}]}, "end_over_the_start_eV": {"r²SCAN": -0.08, "HSE06": -0.14, "DD-PBE0": -0.13, "HISS": -0.03, "HSE06, relaxed": -0.13}, "barrier_eV": {"r²SCAN": 0.38, "HSE06": 0.38, "DD-PBE0": 0.38, "HISS": 0.49}, "barrier's_range_across_methods": {"eV": 0.11, "percent_of_their_mean": 27}, "zero-point_change_eV": -0.03, "rates": {"100 °C": {"prefactor_THz": 20.0, "log10_of_the_rate_per_second": {"r²SCAN": 8.2, "HSE06": 8.2, "DD-PBE0": 8.1, "HISS": 6.7}, "range_in_decades": 1.5, "H's_rate_over_D's": 1.0}, "250 °C": {"prefactor_THz": 19.0, "log10_of_the_rate_per_second": {"r²SCAN": 9.7, "HSE06": 9.6, "DD-PBE0": 9.6, "HISS": 8.6}, "range_in_decades": 1.1, "H's_rate_over_D's": 1.0}, "400 °C": {"prefactor_THz": 18.0, "log10_of_the_rate_per_second": {"r²SCAN": 10.4, "HSE06": 10.4, "DD-PBE0": 10.4, "HISS": 9.6}, "range_in_decades": 0.8, "H's_rate_over_D's": 1.0}}, "notes": ["At the saddle, a run in relaxed HSE06 failed."]}, {"hop": "H moves among the metals", "saddles_on_the_way": 1, "H_moves_Å": [4.37], "film's_change": {"furthest_move": "O by 2.38 Å", "move_over_0.5_Å": "3 O and 1 In", "bonds_broken": "3 In–O", "bonds_made": "1 In–O and 3 Zn–O"}, "saddle": {"its_unstable_mode_moves_most": "O", "hydrogen": [{"nearest_O_Å": 2.197, "its_metals": "Zn at 1.64 Å (3 O), In at 2.03 Å (6 O)", "Bader_charge_e": -0.36}], "moving_O's_metals": "In at 2.01 Å (5 O), In at 2.07 Å (5 O), In at 2.49 Å (6 O)", "atoms_within_3.5_Å_of_the_moving_O_xyz": "O 0.00 0.00 0.00; In 0.22 1.88 -0.68; In -0.12 -1.41 1.52; H -0.08 -1.61 -1.49; In 1.87 -1.21 -1.12; Zn -1.60 -1.09 -1.85; O 1.84 0.91 -1.93; O 1.36 -2.41 0.55; O -0.35 0.19 2.90; O -1.16 2.82 0.66; O -2.28 -2.15 1.10; Zn -1.11 1.99 2.43; O -0.42 2.15 -2.66; Ga 0.69 0.42 -3.36"}, "end": {"hydrogen_is": "H on metal", "hydrogen": [{"nearest_O_Å": 2.477, "its_metals": "Zn at 1.69 Å (4 O), In at 1.94 Å (6 O)", "Bader_charge_e": -0.43}]}, "end_over_the_start_eV": {"r²SCAN": 0.37, "HSE06": 0.3, "DD-PBE0": 0.31, "HISS": 0.38, "HSE06, relaxed": 0.3}, "barrier_eV": {"r²SCAN": 1.89, "HSE06": 1.91, "DD-PBE0": 1.93, "HISS": 2.14, "HSE06, relaxed": 1.9}, "barrier's_range_across_methods": {"eV": 0.25, "percent_of_their_mean": 13}, "notes": ["At the saddle, in r²SCAN, the highest filled level lies over the conduction edge or within 0.3 eV of it, so in a larger cell the band may take its electrons.", "It has no rates, as the start or the saddle has another imaginary mode, or the saddle none."]}]}], "note_on_the_runs": "A run of rough relaxations has up to four, with the time of all and the steps of the longest.", "run_times": ["rough r²SCAN relaxations of a search, in our DFT code, 11 runs (163 atoms): 83 to 327 s each on 8 vCPUs (AMD EPYC).", "rough r²SCAN bands, with their saddles and descents, in our DFT code, 44 runs (163 atoms): 104 to 1,941 s each on 8 vCPUs (AMD EPYC, Intel Xeon).", "r²SCAN saddle search and single point, in our DFT code, 6 runs (163 atoms): 174 to 307 s each on 8 vCPUs (AMD EPYC).", "single points in HSE06, DD-PBE0, HISS, with the search for lower states, in our DFT code, 10 runs (163 atoms): 36 to 88 s each on one H200.", "HSE06 saddle search and single point, in our DFT code, 4 runs (163 atoms): 26 to 27 s each on one H200.", "r²SCAN relaxation and single point, in our DFT code, 5 runs (163 atoms): 126 to 283 s each on 8 vCPUs (AMD EPYC, Intel Xeon).", "HSE06 relaxation and single point, in our DFT code (163 atoms): 21 s on one H100.", "the whole cell's rough r²SCAN force constants, by finite differences, in our DFT code, 7 runs (163 atoms): 160 to 207 s each on one H200.", "HSE06 relaxation and single point, in our DFT code, 4 runs (163 atoms): 20 to 25 s each on one H200.", "the whole cell's rough r²SCAN force constants, by finite differences, in our DFT code, 3 runs (163 atoms): 179 to 212 s each on one H100.", "single points in r²SCAN, HSE06, DD-PBE0, HISS, with the search for lower states, in our DFT code, 4 runs (163 atoms): 40 to 66 s each on one H100."]}